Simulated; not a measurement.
{"formula": "PdAg2Au6", "space_group": "C2/m", "property": "relaxed structure and formation energy", "method": {"name": "r²SCAN", "program": "dft", "known_error": "On alloys and other crystals with few anions or none in our tests, it missed measured formation enthalpies by 0.05 eV per atom and volumes by 1.5% on average. Its competing phases and elements may have used any of our builds. Put on one zero, their energies agreed within 0.13 meV per atom in nine of ten, but about one magnetic run in fifty ended in another state."}, "notes": ["A learned potential took the relaxation's first steps, and DFT finished it. No distortion of lower symmetry was looked for, except any that an order of spins or orbitals brings, so the crystal may be unstable against one.", "The values with spin–orbit coupling rest on a further run, with no atom moved. All the others leave it out.", "The hull is built from a list of measured and predicted phases of these elements, in the same method. Most of those were relaxed by a learned potential and then loosely by DFT, which in a few left the potential's cell as it was.", "In our tests the cohesive energies of 22 transition metals missed by 0.4 eV per atom on average, and a compound carries its elements' errors in proportion.", "The states at the Fermi level are averaged over about 0.1 eV.", "A label such as Au1 counts that element's sites, in the structure's order.", "The crystal's structure is within 0.1 Å of space group Immm.", "The formation energy is relative to fcc Pd (ferromagnetic in r²SCAN, unlike the real metal; the moments lower that metal by about 10 meV per Pd atom), fcc Ag and fcc Au.", "Our list of phases has no other structure of this formula, so none was compared."], "values": {"formation_energy_eV_per_atom": -0.016, "energy_above_hull_meV_per_atom": 68, "cohesive_energy_eV_per_atom": 3.39, "band_gap_eV": 0.0, "states_at_fermi_level_per_eV_per_atom": 0.26, "unenhanced_sommerfeld_coefficient_mJ_per_K2_per_mol_of_atoms": 0.62, "density_g_per_cm3": 15.67, "volume_Å3_per_atom": 17.71, "magnetic_order": "none", "formation_energy_with_spin_orbit_eV_per_atom": -0.014, "band_gap_with_spin_orbit_eV": 0.0, "states_at_fermi_level_with_spin_orbit_per_eV_per_atom": 0.28, "dimensions_of_bonding": 3, "is_polar": false, "nearest_neighbours_Å": {"Au–Au": 2.77, "Pd–Ag": 2.79, "Pd–Au": 2.79}, "neighbours": {"Pd": "8 Au (4 at 2.79 and 4 at 2.84 Å) and 2 Ag at 2.79 Å", "Ag": "1 Pd at 2.79 Å, 8 Au (4 at 2.81, 2 at 2.85 and 2 at 2.89 Å) and 1 Ag at 2.82 Å", "Au1": "2 Pd at 2.79 Å, 7 Au at 2.82 to 2.98 Å and 2 Ag at 2.89 Å", "Au2": "7 Au at 2.77 to 2.99 Å, 3 Ag (2 at 2.81 and 1 at 2.85 Å) and 1 Pd at 2.84 Å"}, "lowest_mixture_of_other_formulas": [{"formula": "AgAu3", "space_group": "Pm-3m", "share_of_atoms": 0.566, "formation_energy_eV_per_atom": -0.06, "structure_is_from": "the Materials Project"}, {"formula": "PdAgAu2", "space_group": "P4/mmm", "share_of_atoms": 0.323, "formation_energy_eV_per_atom": -0.122, "structure_is_from": "Alexandria"}, {"formula": "Pd3Au8", "space_group": "C2/m", "share_of_atoms": 0.111, "formation_energy_eV_per_atom": -0.099, "structure_is_from": "Alexandria"}], "energy_above_that_mixture_meV_per_atom": 68}, "structure": {"cell": {"a": 9.642, "b": 7.882, "c": 4.81, "beta": 119.29}, "sites": [["Pd", "2a", 0, 0, 0], ["Ag", "4i", 0.3322, 0, 0.3326], ["Au", "4h", 0, 0.1797, 0.5], ["Au", "8j", 0.1649, 0.3149, 0.1647]], "relaxed_in": "r²SCAN", "before_relaxation": {"source": "a calculated one from the Alexandria database", "space_group": "C2/m", "cell": {"a": 9.701, "b": 7.986, "c": 4.835, "beta": 118.53}, "sites": [["Pd", "2a", 0, 0, 0], ["Ag", "4i", 0.3321, 0, 0.3332], ["Au", "4h", 0, 0.18, 0.5], ["Au", "8j", 0.1648, 0.3144, 0.1642]]}}, "notes_on_the_results": {"notes": ["No lower state came from starting with parallel or opposed spins."]}, "run_times": {"relaxation_and_ground_state": ["The learned potential PET-MAD, first guess at the structure, which DFT may not use (9 atoms): 9 s on 4 vCPUs (AMD EPYC).", "r²SCAN single point, 5 runs (9 atoms): from 12 s (240 k-points, light settings) to 14 s (256 k-points, light settings) on 4 vCPUs (AMD EPYC), summing to 66 s.", "r²SCAN single point, 8 runs: from 8 s (9 atoms, 245 k-points, spin-polarised, light settings) to 28 s (18 atoms, 128 k-points, spin-polarised, light settings) on 16 vCPUs (AMD EPYC), summing to 2.0 min.", "r²SCAN relaxation, 2 runs (9 atoms): 35 s (600 k-points, 7 steps) and 49 s (256 k-points, 13 steps) on 16 vCPUs.", "r²SCAN single point with band energies (9 atoms, 288 k-points, bands at 375 k-points): 17 s on 16 vCPUs (AMD EPYC).", "r²SCAN single point with density of states (9 atoms, 126 k-points, 1,008-point k-mesh for the density of states): 13 s on 16 vCPUs (AMD EPYC).", "r²SCAN+SOC single point with density of states (9 atoms, 126 k-points, 1,008-point k-mesh for the density of states): 40 s on 16 vCPUs (AMD EPYC).", "Together these used 78 vCPU-minutes."]}}